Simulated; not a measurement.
{"formula": "Hg2Ta2O7", "space_group": "Fd-3m", "property": "band gap", "method": {"name": "HSE06, without phonons or spin–orbit coupling, but for the values that name the coupling", "program": "dft", "known_error": "In our tests on 25 oxides of early transition metals to which it gave 2 to 4 eV, HSE06 missed the measured gap, mostly an edge of absorption, by 0.4 eV on average, and was usually too wide."}, "notes": ["HSE06's band edges were sought on its k-mesh, at points where the ground state's bands lie at or near their edges, and where its own levels pointed to a narrower gap. So a place that symmetry doesn't fix is usually taken from those bands, and is only rough.", "The change that spin–orbit coupling makes to the gap is from HSE06 made self-consistent with it.", "Coordinates of k are in the reciprocal axes of the conventional cell."], "values": {"band_gap_eV": 2.09, "gap_type": "indirect", "valence_top_at": "near k = (0.4, 0.4, 0)", "conduction_bottom_at": "Γ", "least_direct_gap_eV": 2.68, "least_direct_gap_at": "Γ", "band_gap_with_spin_orbit_eV": 1.99, "least_direct_gap_with_spin_orbit_eV": 2.57}, "measured": ["Measured: band gap 1.8 eV (n-type electrode)."], "structure": {"origin_choice": 2, "cell": {"a": 10.482}, "sites": [["Hg", "16c", 0, 0, 0], ["Ta", "16d", 0.5, 0.5, 0.5], ["O", "8a", 0.125, 0.125, 0.125], ["O", "48f", 0.4353, 0.125, 0.125]], "relaxed_in": "r²SCAN", "starting_structure": "a calculated one from the Open Quantum Materials Database"}, "ground_state": {"method": "r²SCAN", "program": "dft", "energy_above_hull_meV_per_atom": 0, "band_gap_eV": 1.07, "band_gap_with_spin_orbit_eV": 0.98, "magnetic_order": "none"}, "run_times": {"this_property": ["HSE06 single point with band energies, 2 runs (22 atoms): 19 s (16 k-points, bands at 2 k-points) and 20 s (4×4×4 k-mesh, bands at 1 k-point) on 16 vCPUs (Intel Xeon).", "HSE06+SOC single point with band energies (22 atoms, 16 k-points, bands at 2 k-points): 97 s on 32 vCPUs (AMD EPYC).", "Together these used 62 vCPU-minutes."]}}